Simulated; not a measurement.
{"formula": "C18H30Br2N6O8", "space_group": "P-1", "property": "Bader charges", "method": {"name": "r²SCAN+rVV10, with Bader's analysis of the density", "program": "our DFT code", "known_error": "In our tests on over 100 crystals, our DFT code's and VASP's mean charges of an element differed by 0.01 e in the median, and by about 0.3 e at most, in perchlorates, where our DFT code's match a calculation with all the electrons."}, "notes": ["Sites are numbered by element in the order of the structure's list, and are given only where an element's atoms differ by 0.05 e or more.", "A Bader charge is not an oxidation state: in a salt it's usually smaller, and in an alloy it also counts how the atoms share the space.", "Our own script averages the atoms' charges, and gives any maximum of the density on a bond between two like atoms of a non-metal or metalloid to those atoms.", "The remaining notes are on the crystal's structure and ground state.", "In a crystal of molecules, the gap in r²SCAN+rVV10 was typically 35 to 45% narrower than by G₀W₀ in our tests."], "values": {"mean_charges_e": {"C": 0.48, "H": 0.3, "O": -1.24, "N": -1.04, "Br": -0.74}, "charges_of_unlike_sites_e": {"C1": 0.45, "C2": 0.32, "C3": 0.05, "C4": -0.06, "C5": 1.5, "C6": 0.46, "C7": 0.01, "C8": 0.03, "C9": 1.54, "H1": 0.15, "H2": 0.09, "H3": 0.11, "H4": 0.05, "H5": 0.17, "H6": 0.64, "H7": 0.06, "H8": 0.09, "H9": 0.16, "H10": 0.62, "H11": 0.59, "H12": 0.59, "H13": 0.55, "H14": 0.5, "H15": 0.15, "N1": -1.34, "N2": -0.88, "N3": -0.89}, "mean_basin_volumes_Å3": {"C": 8.8, "H": 4.1, "O": 17.4, "N": 11.7, "Br": 38.3}}, "structure": {"cell": {"a": 5.724, "b": 9.152, "c": 11.604, "alpha": 107.74, "beta": 92.79, "gamma": 98.63}, "sites": [["C", "2i", 0.0239, 0.0396, 0.2457], ["C", "2i", 0.0662, 0.0747, 0.047], ["C", "2i", 0.0794, 0.9347, 0.6471], ["C", "2i", 0.1007, 0.3769, 0.7703], ["C", "2i", 0.1897, 0.3659, 0.6497], ["C", "2i", 0.2154, 0.8084, 0.8192], ["C", "2i", 0.2563, 0.8432, 0.6247], ["C", "2i", 0.3234, 0.7793, 0.7132], ["C", "2i", 0.3612, 0.8205, 0.5068], ["H", "2i", 0.0183, 0.9864, 0.5817], ["H", "2i", 0.0817, 0.6863, 0.2462], ["H", "2i", 0.0607, 0.1751, 0.0159], ["H", "2i", 0.0959, 0.4982, 0.8202], ["H", "2i", 0.1624, 0.9694, 0.2238], ["H", "2i", 0.1368, 0.4606, 0.3841], ["H", "2i", 0.2063, 0.3282, 0.8251], ["H", "2i", 0.2507, 0.0646, 0.0656], ["H", "2i", 0.2613, 0.7642, 0.8925], ["H", "2i", 0.2772, 0.4216, 0.269], ["H", "2i", 0.3386, 0.5329, 0.1105], ["H", "2i", 0.3999, 0.3687, 0.0527], ["H", "2i", 0.3931, 0.3185, 0.4569], ["H", "2i", 0.4459, 0.2352, 0.6784], ["H", "2i", 0.4565, 0.7052, 0.7006], ["O", "2i", 0.1085, 0.426, 0.5783], ["O", "2i", 0.258, 0.4022, 0.3464], ["O", "2i", 0.2886, 0.8763, 0.4303], ["O", "2i", 0.3162, 0.4282, 0.1174], ["N", "2i", 0.0452, 0.8974, 0.8384], ["N", "2i", 0.3645, 0.2807, 0.6205], ["N", "2i", 0.4597, 0.2614, 0.5118], ["Br", "2i", 0.436, 0.7913, 0.1058]], "relaxed_in": "r²SCAN+rVV10", "starting_structure": "a measured one from the Crystallography Open Database"}, "ground_state": {"method": "r²SCAN+rVV10", "program": "our DFT code", "energy_above_hull_meV_per_atom": 189, "magnetic_order": "none"}, "notes_on_the_results": {"notes": ["The remaining notes are on the crystal's structure and ground state.", "Its volume ends 7% smaller than in the measured structure from which it began. The calculation leaves out thermal and zero-point expansion."]}, "run_times": {"this_property": ["Our DFT code, r²SCAN+rVV10 single point with Bader charges (64 atoms, 72 k-points): 26 s on 16 vCPUs (AMD EPYC)."]}}